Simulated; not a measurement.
{"formula": "SrYNiTe3", "space_group": "C2/m", "property": "orbital make-up of the electronic states", "method": {"name": "r²SCAN+rVV10, with Löwdin's projections of the states", "program": "our DFT code", "known_error": "In our tests on 61 crystals, our DFT code and VASP agreed within 0.05 eV on a centre and 1 point on a share nine times in ten, but another choice of orbitals often changes a share by 10 to 60% of itself, and typically moves a centre by 0.1 eV, or by 0.3 for an early metal's d and 0.7 for a metal's p."}, "notes": ["Our DFT code projects the states on free atoms' orbitals, made orthogonal by Löwdin's method, and our own script averages over energy, so counts and shares are approximate.", "A shell's centre is the mean energy of the middle 80% of its filled states, over all its element's atoms, and its marks are the means around their 10% and 90% points. Its count includes its share of the bonds, so a formally empty shell has one too.", "Energies are from the Fermi level, and states are counted down to −12 eV, or −17 for Y 4d, Te 5s and Te 5p. A shell may have gaps between its marks, so its centre is a mean and needn't be a level. Weight in a distant band can pull a mark far out, and the centre too.", "Densities of states are of both spins, and are converged to about 5%, except beside narrow peaks and in dips. Those at the Fermi level are averaged over about 0.1 eV, so beside a steep edge they take in its tail.", "The rest of the states lies in shells that aren't named, such as most elements' outer s, or in no orbital, as between the atoms. Most metals' empty p shells aren't projected on, so their neighbours' counts and shares take in part of that weight.", "The empty d shell of Sr is projected on for the shares, and not for the counts.", "The d shells of Sr and Y are wide enough to take in part of the neighbours' states, so their weight in the filled states and at the Fermi level can be too high.", "These states are calculated without spin–orbit coupling, which would split Te 5p.", "The remaining notes are on the crystal's structure and ground state.", "r²SCAN+rVV10 can give a metal moments that are too large, or that the real one lacks, and can choose the wrong order."], "structure": {"cell": {"a": 14.426, "b": 4.3, "c": 11.237, "beta": 92.9}, "sites": [["Sr", "4i", 0.2476, 0, 0.2631], ["Y", "2a", 0, 0, 0], ["Y", "2c", 0, 0, 0.5], ["Ni", "4i", 0.4748, 0, 0.7578], ["Te", "4i", 0.0779, 0, 0.7538], ["Te", "4i", 0.3585, 0, 0.9256], ["Te", "4i", 0.3615, 0, 0.566]], "relaxed_in": "r²SCAN+rVV10", "starting_structure": "a calculated one from the Alexandria database"}, "values": {"filled_shells": {"Y 4d": {"electrons_per_atom": 2.0, "centre_eV": null, "lower_mark_eV": null, "upper_mark_eV": -1.0}, "Ni 3d": {"electrons_per_atom": 8.9, "centre_eV": -1.77, "lower_mark_eV": -3.4, "upper_mark_eV": -0.6}, "Te 5s": {"electrons_per_atom": 1.8, "centre_eV": -11.45, "lower_mark_eV": -12.0, "upper_mark_eV": -10.0}, "Te 5p": {"electrons_per_atom": 4.8, "centre_eV": -3.1, "lower_mark_eV": -4.6, "upper_mark_eV": -1.3}}, "states_at_the_fermi_level_per_eV_per_atom": 0.26, "mean_states_per_eV_per_atom_in_ranges_from_the_fermi_level": {"−1.5 to 0 eV": 0.73, "−0.3 to 0 eV": 0.29, "0 to 0.3 eV": 0.43, "0 to 1.5 eV": 0.17}, "shares_at_the_fermi_level_percent": {"Ni 3d": 66, "Te 5p": 19, "Y 4d": 9, "Sr 4d": 2, "Te 5s": 1, "the rest": 3}, "states_at_the_fermi_level_per_eV_per_atom_of_its_element": {"Sr 4d": 0.036, "Y 4d": 0.14, "Ni 3d": 1.04, "Te 5s": 0.003, "Te 5p": 0.1}}, "ground_state": {"method": "r²SCAN+rVV10", "program": "our DFT code", "energy_above_hull_meV_per_atom": 92, "magnetic_order": "antiferromagnetic"}, "notes_on_the_results": {"notes": ["Part of Y 4d lies far down, among the s bands, which pull its lower mark down to −9.6 eV, and can pull its centre too, which comes out at −3.39 eV, so neither is given as a value.", "Within 1.5 eV of the Fermi level the density of states, per eV and atom and averaged over about 0.1 eV, is highest (1.30) at −1.35 eV. It stays above half of that from −2.08 to −0.53 eV, which reaches beyond those 1.5 eV. Within 1.5 eV of the Fermi level it is lowest (0.005) at +0.60 eV.", "The remaining notes are on the crystal's structure and ground state.", "The crystal's relaxation began in space group Cmcm with 12 atoms in the primitive cell, and didn't keep that symmetry."]}, "run_times": {"this_property": ["Our DFT code, r²SCAN+rVV10 single point with density of states, 2 runs (24 atoms, 9×9×9 k-mesh, 16×16×16 k-mesh for the density of states, spin-polarised): 24 to 25 min each on 32 vCPUs (Intel Xeon).", "Of these, the runs added for the analysis of the shells (methods run: r²SCAN+rVV10) used 13 vCPU-hours.", "Of these, the runs added for the analysis of the Fermi level (methods run: r²SCAN+rVV10) used 13 vCPU-hours.", "A calculation may also rest on runs that weren't added for it."]}}